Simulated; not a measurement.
{"material": "amorphous SiO₂/largely crystalline HfO₂ with an oxide layer of 50% Dy and 50% Li", "family": "dipole layers between amorphous silica and largely crystalline hafnia", "design": {"dopant": "Li", "codopant": "Dy", "share": 50}, "added_cations_1e14_per_cm2": {"Dy": 3.63, "Li": 3.63}, "method": "Learned potentials made this structure. NEP89 quenched the two films, and PET-MAD relaxed them, and then, with every mass set to 25 u, melted the middle of the stack at 5000 K, held it at 3200 K for 4.5 ps, cooled it to 1400 K in 9 ps and then to 100 K, and relaxed it. r²SCAN in our DFT code at 500 eV (PAW, Γ point, dipole correction) then relaxed it for up to 12 steps, towards 0.12 eV/Å. Atoms tagged 0 stayed where the potentials put them, and those tagged 2 moved as one body. The undoped stacks' and crystalline oxides' values were calculated beforehand in our DFT code, with the same PAW files. A threshold shift is the vacuum step of a blank, which is the same stack with a layer of HfO₂, less this stack's. The learned potential is poor for open 4f shells, so it melted Y in place of Dy, and only the DFT relaxation tells the two apart. There Dy is trivalent, with its 4f electrons held in the core, so their levels are left out of the gap.", "check_against_measurements": "This method missed its check: for six elements, differences between mean shifts were 0.32 V off, where 0.25 was allowed and predicting no change gives 0.44. That supports a large change's direction, and not its size. The other quantities are unchecked. Measured with Dy alone, in other stacks: about −0.25 V from a 1 nm cap, of which an unknown share reached the interface (Van Elshocht et al., Journal of Vacuum Science and Technology B 27, 209, 2009). No measured shift was compared for Li.", "limits": "There is no silicon channel, gate metal or fixed charge, and the layer was put at the interface by hand. The potentials have no explicit long-range electrostatics. PET-MAD's energies favour large dipoles more than r²SCAN's do, so it probably exaggerates differences between layers. The slab's free faces can set its gap. The melt's height is fixed by an assumed volume for each oxide, which the added thickness mostly repeats.", "note": "This is one small glass. Its step scatters from glass to glass by 0.6 to 1.2 V, depending on the layer, so only the mean of many is a prediction. A state's shares are as our DFT code divides it among the atoms, and another division would give other shares.", "caution": "Some of these results are doubtful; see the notes after them.", "zero_of_the_shifts": "The blank only adds HfO₂ to HfO₂, which should shift nothing, yet its vacuum step lies 0.26 ± 0.05 V from that of the stack with no layer, for an unknown cause. So the zero of these shifts is unsure by about that much, and those from the blank were mostly more negative than the measured ones.", "threshold_shift_of_all_cells_V": {"mean": -0.614, "standard_error": 0.071, "cells": 128, "mean_from_the_stack_with_no_layer": -0.349}, "r2SCAN": {"vacuum_step_hafnia_less_silica_eV": -0.326, "slab_gap_eV": 3.721, "highest_filled_state_shares": {"Si": 0.0, "O": 0.94, "Hf": 0.06, "Dy": 0.0, "Li": 0.0}, "lowest_empty_state_shares": {"Si": 0.36, "O": 0.58, "Hf": 0.01, "Dy": 0.05, "Li": 0.01}, "threshold_shift_V": -1.506, "largest_force_left_eV_per_angstrom": 0.084, "dopants": {"Dy": {"effective_coordination_number": 5.22, "oxygen_bond_angstrom": 2.261, "share_of_its_oxygens_on_Si": 0.67, "share_of_its_oxygens_on_Hf": 0.5}, "Li": {"effective_coordination_number": 3.05, "oxygen_bond_angstrom": 1.942, "share_of_its_oxygens_on_Si": 0.58, "share_of_its_oxygens_on_Hf": 0.58}}, "Si_O_Si_bridges": 41, "oxygens_on_one_Si": 14, "O_O_bonds": 0}, "structure_from_the_learned_potentials": {"cell_angstrom": [10.5, 10.5, 28.0], "elements": "Si O O O O Si O Si O O O O O O O O Si O O O O Si Si O Si Si Si Si O O O O O O O O O Si O O O Si Si O O O Si O Si Si Si Si O O Si O O O O O O O Si Si O O Si Si O Si O O Hf O O O Hf O O Hf O Hf Hf Hf O O O Hf Hf Hf O O O O O O O O O O O Hf O Hf Hf O O O Hf Hf O Hf O Hf O O O O O Hf Hf O O O O O Hf O O O O Hf Hf O Hf O O O O O O O Hf Hf Dy Li O O Dy Dy O Dy O O O O Li O Li Li", "tags": "1111100110011010000000000111011101111111110010011001101101101011000000012121111111212112121212121221222211211111112122222122211122122111222212221111111111111111", "positions_angstrom": [[2.446, 9.329, 10.629], [7.401, 6.193, 11.745], [6.484, 8.798, 13.071], [2.769, 7.757, 10.555], [6.33, 1.439, 11.575], [8.188, 0.898, 6.65], [1.486, 5.811, 5.001], [5.597, 9.41, 14.25], [2.43, 5.282, 11.861], [5.612, 6.841, 6.997], [10.018, 4.666, 8.26], [6.099, 3.95, 11.175], [2.162, 7.098, 15.416], [2.063, 1.444, 7.621], [9.026, 9.252, 10.199], [3.98, 1.221, 5.672], [5.26, 0.381, 6.243], [0.76, 6.857, 7.316], [5.217, 0.581, 7.843], [10.128, 4.132, 5.754], [8.543, 2.496, 6.976], [6.962, 6.324, 7.796], [1.515, 7.2, 5.91], [6.756, 0.891, 5.838], [4.861, 9.972, 8.951], [3.292, 6.635, 11.64], [9.978, 2.22, 10.607], [8.582, 2.988, 14.426], [9.312, 0.175, 5.675], [0.499, 3.381, 11.152], [6.944, 6.444, 15.432], [4.806, 6.27, 11.245], [3.102, 7.544, 6.124], [1.206, 9.369, 11.792], [7.749, 3.168, 13.037], [3.926, 10.152, 10.376], [6.332, 9.49, 9.627], [3.577, 7.068, 14.602], [1.585, 10.169, 9.604], [10.436, 1.714, 9.135], [6.486, 5.676, 9.216], [7.197, 2.782, 11.575], [1.259, 4.335, 5.714], [4.125, 8.691, 8.258], [1.587, 5.309, 9.596], [7.865, 5.227, 6.93], [2.407, 1.551, 5.99], [9.483, 8.944, 12.819], [10.353, 5.399, 15.118], [0.943, 5.465, 8.137], [9.067, 4.085, 7.009], [7.857, 9.167, 9.002], [9.996, 0.853, 11.517], [0.387, 9.993, 7.54], [9.98, 9.725, 11.513], [4.592, 8.291, 14.894], [1.448, 0.438, 5.294], [9.852, 2.074, 14.279], [8.469, 2.775, 10.543], [7.754, 7.709, 8.228], [9.006, 4.538, 14.799], [8.077, 10.421, 7.995], [6.246, 5.567, 10.843], [1.954, 4.154, 10.738], [0.643, 8.482, 5.357], [5.111, 9.277, 5.918], [0.287, 9.986, 5.916], [4.492, 8.036, 6.802], [2.027, 2.975, 5.257], [0.948, 0.635, 8.541], [1.867, 4.512, 7.217], [4.113, 5.575, 14.613], [8.454, 9.793, 21.461], [8.772, 8.087, 17.177], [4.573, 9.786, 22.947], [1.505, 9.926, 15.469], [2.357, 2.373, 17.766], [3.552, 7.907, 17.271], [1.886, 2.65, 15.886], [2.034, 6.455, 17.543], [3.355, 6.322, 19.309], [4.68, 8.001, 18.912], [0.62, 1.032, 22.558], [2.49, 9.715, 17.243], [7.339, 1.044, 21.178], [8.619, 2.79, 19.312], [2.997, 4.598, 17.348], [5.871, 1.039, 22.571], [7.367, 6.553, 17.33], [3.211, 6.277, 21.467], [3.432, 9.548, 19.262], [1.764, 9.779, 22.985], [5.626, 3.488, 17.499], [4.574, 6.281, 22.949], [3.608, 0.903, 16.978], [1.766, 6.276, 22.986], [2.37, 2.616, 13.174], [7.019, 6.293, 22.999], [1.769, 2.778, 22.985], [0.665, 6.193, 19.073], [4.624, 4.537, 20.984], [0.622, 8.03, 22.562], [4.62, 1.034, 20.986], [0.621, 4.529, 22.561], [7.463, 2.717, 17.565], [7.423, 2.577, 15.528], [4.577, 2.789, 22.94], [3.097, 3.079, 10.538], [9.876, 4.683, 18.746], [9.922, 7.954, 18.87], [8.616, 6.389, 19.288], [7.609, 9.934, 17.274], [8.255, 4.655, 17.484], [2.796, 3.835, 14.617], [9.866, 1.044, 20.974], [3.444, 2.894, 19.362], [9.871, 8.038, 20.978], [4.624, 8.029, 20.989], [9.824, 9.793, 22.932], [5.87, 4.539, 22.573], [8.457, 6.293, 21.467], [5.773, 6.116, 18.47], [7.342, 8.041, 21.181], [7.02, 2.79, 22.993], [7.016, 9.79, 22.99], [8.969, 9.825, 19.225], [4.484, 4.554, 18.774], [9.962, 6.893, 14.567], [2.093, 1.029, 21.17], [9.825, 6.287, 22.94], [6.581, 9.935, 15.492], [8.455, 2.794, 21.462], [3.21, 9.78, 21.468], [1.041, 8.338, 17.816], [10.029, 1.199, 18.895], [8.974, 1.078, 17.233], [9.868, 4.541, 20.978], [2.097, 8.028, 21.177], [7.341, 4.546, 21.183], [2.093, 4.529, 21.172], [0.555, 3.028, 18.574], [9.827, 2.789, 22.934], [5.872, 8.036, 22.576], [3.209, 2.781, 21.463], [5.298, 1.47, 15.697], [0.558, 3.047, 13.182], [6.44, 0.969, 17.712], [3.043, 7.471, 13.051], [4.23, 2.104, 12.255], [7.94, 7.201, 13.554], [0.255, 5.438, 16.726], [0.929, 8.466, 14.067], [4.78, 0.255, 13.829], [4.709, 3.046, 14.309], [1.296, 0.614, 18.206], [1.034, 4.776, 14.226], [0.712, 1.231, 15.207], [6.418, 8.543, 18.081], [6.421, 10.056, 11.625], [5.781, 4.78, 14.936]]}, "structure_after_r2SCAN": {"cell_angstrom": [10.5, 10.5, 28.0], "elements": "Si O O O O Si O Si O O O O O O O O Si O O O O Si Si O Si Si Si Si O O O O O O O O O Si O O O Si Si O O O Si O Si Si Si Si O O Si O O O O O O O Si Si O O Si Si O Si O O Hf O O O Hf O O Hf O Hf Hf Hf O O O Hf Hf Hf O O O O O O O O O O O Hf O Hf Hf O O O Hf Hf O Hf O Hf O O O O O Hf Hf O O O O O Hf O O O O Hf Hf O Hf O O O O O O O Hf Hf Dy Li O O Dy Dy O Dy O O O O Li O Li Li", "tags": "1111100110011010000000000111011101111111110010011001101101101011000000012121111111212112121212121221222211211111112122222122211122122111222212221111111111111111", "positions_angstrom": [[2.432, 9.344, 10.623], [7.33, 6.263, 11.713], [6.453, 8.976, 12.987], [2.673, 7.767, 10.457], [6.286, 1.502, 11.425], [8.188, 0.898, 6.65], [1.486, 5.811, 5.001], [5.557, 9.627, 14.138], [2.46, 5.304, 11.837], [5.612, 6.841, 6.997], [10.018, 4.666, 8.26], [6.026, 4.003, 11.101], [2.125, 7.291, 15.269], [2.063, 1.444, 7.621], [9.036, 9.271, 10.159], [3.98, 1.221, 5.672], [5.26, 0.381, 6.243], [0.76, 6.857, 7.316], [5.217, 0.581, 7.843], [10.128, 4.132, 5.754], [8.543, 2.496, 6.976], [6.962, 6.324, 7.796], [1.515, 7.2, 5.91], [6.756, 0.891, 5.838], [4.861, 9.972, 8.951], [3.258, 6.695, 11.556], [9.936, 2.284, 10.523], [8.507, 3.205, 14.296], [9.312, 0.175, 5.675], [0.448, 3.453, 11.063], [6.853, 6.704, 15.324], [4.761, 6.343, 11.126], [3.102, 7.544, 6.124], [1.166, 9.427, 11.756], [7.725, 3.252, 12.875], [3.933, 10.136, 10.375], [6.332, 9.484, 9.608], [3.556, 7.275, 14.482], [1.617, 10.213, 9.596], [10.424, 1.732, 9.076], [6.484, 5.673, 9.192], [7.151, 2.84, 11.44], [1.259, 4.335, 5.714], [4.125, 8.691, 8.258], [1.586, 5.36, 9.592], [7.865, 5.227, 6.93], [2.407, 1.551, 5.99], [9.417, 9.094, 12.786], [10.27, 5.61, 14.982], [0.943, 5.465, 8.137], [9.067, 4.085, 7.009], [7.854, 9.166, 8.991], [9.954, 0.933, 11.452], [0.387, 9.993, 7.54], [9.944, 9.81, 11.469], [4.536, 8.519, 14.768], [1.448, 0.438, 5.294], [9.799, 2.311, 14.218], [8.426, 2.835, 10.404], [7.754, 7.709, 8.228], [8.906, 4.782, 14.598], [8.077, 10.421, 7.995], [6.199, 5.618, 10.804], [1.939, 4.179, 10.709], [0.643, 8.482, 5.357], [5.111, 9.277, 5.918], [0.287, 9.986, 5.916], [4.492, 8.036, 6.802], [2.027, 2.975, 5.257], [0.948, 0.635, 8.541], [1.867, 4.512, 7.217], [4.1, 5.786, 14.49], [8.355, 10.143, 21.293], [8.674, 8.414, 17.013], [4.474, 10.136, 22.779], [1.48, 10.197, 15.305], [2.257, 2.699, 17.607], [3.45, 8.233, 17.117], [1.861, 2.966, 15.712], [1.94, 6.759, 17.401], [3.242, 6.653, 19.144], [4.577, 8.324, 18.755], [0.52, 1.382, 22.39], [2.393, 10.039, 17.129], [7.24, 1.394, 21.01], [8.512, 3.135, 19.147], [2.906, 4.924, 17.195], [5.771, 1.389, 22.403], [7.263, 6.884, 17.218], [3.112, 6.627, 21.299], [3.322, 9.876, 19.099], [1.665, 10.129, 22.817], [5.509, 3.812, 17.314], [4.474, 6.631, 22.781], [3.511, 1.218, 16.843], [1.666, 6.626, 22.818], [2.277, 2.789, 13.018], [6.919, 6.643, 22.831], [1.669, 3.128, 22.817], [0.549, 6.526, 18.904], [4.524, 4.886, 20.816], [0.522, 8.38, 22.394], [4.52, 1.384, 20.818], [0.521, 4.879, 22.393], [7.346, 3.044, 17.411], [7.308, 2.877, 15.377], [4.477, 3.138, 22.772], [3.06, 3.106, 10.428], [9.774, 5.0, 18.577], [9.826, 8.287, 18.706], [8.514, 6.732, 19.116], [7.532, 10.256, 17.164], [8.152, 4.979, 17.323], [2.733, 4.091, 14.386], [9.767, 1.394, 20.806], [3.343, 3.227, 19.196], [9.771, 8.388, 20.81], [4.524, 8.379, 20.821], [9.724, 10.143, 22.764], [5.771, 4.889, 22.405], [8.357, 6.642, 21.299], [5.663, 6.446, 18.335], [7.242, 8.391, 21.013], [6.92, 3.14, 22.825], [6.917, 10.14, 22.822], [8.858, 10.162, 19.054], [4.378, 4.88, 18.605], [9.894, 7.118, 14.491], [1.993, 1.379, 21.002], [9.725, 6.637, 22.772], [6.507, 10.208, 15.368], [8.355, 3.143, 21.294], [3.11, 10.13, 21.3], [0.928, 8.644, 17.618], [9.922, 1.548, 18.734], [8.854, 1.423, 17.086], [9.769, 4.891, 20.81], [1.998, 8.378, 21.009], [7.242, 4.896, 21.015], [1.994, 4.879, 21.004], [0.46, 3.354, 18.415], [9.728, 3.139, 22.766], [5.773, 8.386, 22.408], [3.11, 3.131, 21.295], [5.204, 1.704, 15.566], [0.461, 3.28, 13.082], [6.331, 1.284, 17.554], [3.036, 7.608, 12.913], [4.204, 2.223, 12.171], [7.881, 7.352, 13.479], [0.174, 5.648, 16.582], [0.871, 8.668, 14.004], [4.715, 0.448, 13.684], [4.635, 3.252, 14.122], [1.172, 0.948, 18.028], [0.938, 5.005, 14.06], [0.792, 1.5, 14.974], [6.325, 8.866, 17.953], [6.372, 10.155, 11.533], [5.741, 4.967, 14.904]]}, "notes_on_the_results": {"known_limit": "Where our DFT code holds a lanthanide's 4f shell in the core, it uses pslibrary's PAW files with an added f projector. That projector was set by agreement with VASP, so a repeat in VASP isn't wholly independent. "}, "run_times": ["melt and quench of 2 cells with the learned potential PET-MAD, 64 runs (160 atoms): 2,082 to 7,195 s each on 4 vCPUs (AMD EPYC, Intel Xeon).", "r²SCAN relaxation in our DFT code, 128 runs (160 atoms): 103 to 866 s each on 16 vCPUs (AMD EPYC, Intel Xeon).", "HSE06 single point in our DFT code, 4 runs (160 atoms): 633 to 886 s each on 16 vCPUs (AMD EPYC, Intel Xeon)."]}